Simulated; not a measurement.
{"formula": "Y2Mo4O15", "space_group": "P2_1/c", "property": "point defect", "of": {"defect": "Cl on O's site", "site": ["O", "4e", 0.2814, 0.6529, 0.0821]}, "method": {"name": "r²SCAN supercell at one k-point, searched from several starting structures in PBEsol, relaxed in VASP, given its energies by single points in our DFT code, corrected for its size, and set against HSE06's band edges", "program": "VASP 6.6.1 for the supercells' structures, with our DFT code for their energies, our DFT code for the band edges and the permittivity, and pydefect 0.10.1 for the correction", "known_error": "Twenty donors' levels were 0.15 eV from measured ones on average, but the seven deeper than 0.1 eV were 0.4 off and the worst 1.4; formation energies were 0.5 eV off for Schottky and Frenkel pairs, nearly all in halides, and a like calculation of neutral oxygen vacancies was 0.8 eV off. All those tests but the oxygen vacancies' had VASP's energies for the supercells, and not our DFT code's. The cells weren't relaxed again in our DFT code, which would usually change the energies only slightly. A capture's relaxation and emission peak are more sensitive to that."}, "notes": ["Only the nearest neighbours are listed, so longer bonds may be left out. In such a compound of Mo, HSE06's gap may be too wide as well as too narrow, and the levels' depths err with it. The edges' error also passes into the formation energies of charged states, and of those with a shallow or localised carrier.", "The remaining notes are on the crystal's structure and ground state.", "In a wide-gap oxide of Ti, V, Nb, Ta, Mo or W, the gap in r²SCAN is typically 0 to 15% below the measured edge of absorption, by our tests."], "caution": "Some of these results are doubtful; see the notes after them.", "structure": {"cell": {"a": 6.818, "b": 9.605, "c": 10.587, "beta": 105.27}, "sites": [["Y", "4e", 0.2892, 0.0231, 0.7246], ["Mo", "4e", 0.1196, 0.0962, 0.1551], ["Mo", "4e", 0.4195, 0.7435, 0.9893], ["O", "2a", 0, 0, 0], ["O", "4e", 0.0523, 0.0292, 0.2914], ["O", "4e", 0.1108, 0.2227, 0.6461], ["O", "4e", 0.2557, 0.6352, 0.3843], ["O", "4e", 0.2814, 0.6529, 0.0821], ["O", "4e", 0.3767, 0.0567, 0.1812], ["O", "4e", 0.3802, 0.168, 0.9006], ["O", "4e", 0.4791, 0.1266, 0.6039]], "relaxed_in": "r²SCAN", "starting_structure": "a measured one from the Crystallography Open Database"}, "values": {"host_band_gap_eV": 4.8, "stable_charges": [1, 0], "further_charges_may_be_stable": true, "transition_levels": [{"charges": "+1/0", "above_valence_band_eV": 3.5, "below_conduction_band_eV": 1.3}], "formation_energy_with_fermi_level_at_valence_band_top_eV": {"+1": -1.59, "0": 1.9}, "formation_energy_with_fermi_level_in_mid_gap_eV": 0.81, "growth_for_these_energies": {"favours_the_defect": "most", "chemical_potentials_from_elements_at_0_K_eV": {"Cl": -1.2, "O": -1.67}, "in_equilibrium_with": ["Cl₂ gas at 1000 K and 1 bar", "solid Y₂Mo₃O₁₂ (structure by analogy)", "solid Mo₄O₁₁ from OQMD"]}, "unpaired_electrons": {"+1": 0, "0": 1}, "capture_of_a_carrier": {"charge_before": 0, "captures": "hole", "zero_phonon_line_eV": 3.5, "relaxation_energy_eV": 0.9, "mean_phonon_energy_meV": 77, "huang_rhys_factor": null, "classical_barrier_to_nonradiative_capture_eV": 1.88, "emission_peak_if_radiative_eV": 2.6, "emission_width_at_300_K_eV": 0.65}}, "ground_state": {"method": "r²SCAN", "program": "our DFT code", "energy_above_hull_meV_per_atom": 0, "magnetic_order": "none"}, "notes_on_the_results": {"notes": ["Charges from +1 to −1 were calculated, in a supercell of 84 atoms whose images lie 11.0 Å apart. There, at one mean-value k-point, away from Γ, VASP relaxed eleven defect structures with PBEsol, and then, with r²SCAN, the best at each charge that the defect held. A relaxation stops, often at its first step in the second functional, once it is predicted to gain under 4 meV more in the first or 8 meV in the second, and that gain is counted. One that runs out of steps may have up to 50 meV left. The size correction (after Kumagai and Oba) uses a static permittivity of 8.0 to 9.1 by axis. Of three sites it is on the one that is lowest at a charge of +1, by 0.16 and 0.35 eV in PBEsol. Its other charges were started only there, and on another site its levels may differ. Of the eight sites that O has, only three were calculated.", "Aligned by the mean electrostatic potential, HSE06's valence-band top lies 0.69 eV below r²SCAN's, and its conduction-band bottom 0.35 eV above r²SCAN's, whose gap is 3.76 eV with the supercell's settings. Unless it is said below, a deep level stays put while those edges move, so its depth changes by that edge's shift.", "The formation energies and levels are from single points in our DFT code with r²SCAN, at the same k-point, on the structures that VASP relaxed: the perfect cell's and the defect's at charges of +1 and 0. The elements' energies are our DFT code's too, as the chemical potentials are. The structures, the spins, the orbitals that decide which states count and the relaxation that follows a capture are VASP's. So are r²SCAN's own gap and band edges above, and the energy by which the perfect crystal traps a carrier, which therefore compares only roughly with the energies here.", "At a charge of +1, it has 1 Mo at 2.28 Å and 1 Y at 2.77 Å, where O had 1 Mo at 1.76 Å and 1 Y at 2.26 Å, and lies 0.6 Å off the site. At a charge of 0, with one unpaired electron and 81% of the atoms' spin on one Mo, it has 1 Mo at 2.42 Å, 1 Y at 2.70 Å and 1 O at 2.93 Å, where O had 1 Mo at 1.76 Å, 1 Y at 2.26 Å and 1 O at 2.89 Å, and lies 0.5 Å off the site.", "At a charge of 0 the defect can capture a hole from the valence-band top, which frees 3.50 eV. The atoms then move, by 5.8 amu^½ Å in mass-weighted distance, and give 0.90 eV to phonons, so the emission peaks at 2.60 eV. Of that relaxation, 0.24 eV is the correction for the cell's size, mostly for the ions' polarisation beyond it. The motion and its forces are only those within the cell. By the forces that set off that motion, the phonons' mean energy is 77 meV, and so the Huang–Rhys factor is 12. That makes the band 0.62 eV wide at half its height in the cold, and 0.65 eV at 300 K. The two states' parabolas cross 1.9 eV up, which is the classical barrier to capture without light. Any error in HSE06's gap passes into these energies. Stiff modes rule the phonons' mean energy, and far softer ones the atoms' motion, so that Huang–Rhys factor can't be trusted. The hole is taken from its band's edge, though by this method it first traps itself in this crystal, by 0.76 eV, which would lower the zero-phonon line by as much. In our tests in GaN, this method's emission peaks were 0.15 to 0.9 eV too low.", "At a charge of −1 the extra electrons spread widely from each of the search's usual starting structures that settled in PBEsol, whose conduction band lies too low. So three distorted starting structures were relaxed again at a k-point where that band lies 0.09 eV higher. None gave a settled structure with those electrons localised in the gap. A DX centre isn't ruled out.", "Cl₂ and O₂ are taken as no richer than at 1000 K and 1 bar, and all else is at 0 K. With the Fermi level less than 1.59 eV above the valence-band top its energy is below zero, so it would form until it had pushed the Fermi level back. The supercell's shape and volume were held, and the strain around this Cl reaches its images, so the formation energies may be too high or too low."]}, "run_times": {"this_property": ["Our DFT code, r²SCAN single point, 4 runs: from 29 s (84 atoms, 1 k-point, charged cell) to 96 s (84 atoms, 1 k-point, spin-polarised) on 4 vCPUs (Intel Xeon), summing to 4.8 min.", "Our DFT code, HSE06 single point with band energies (42 atoms, 12 k-points, bands at 2 k-points): 2.4 min on 32 vCPUs (AMD EPYC).", "Our DFT code, r²SCAN single point with band energies (42 atoms, 36 k-points, bands at 4 k-points): 15 s on 16 vCPUs (AMD EPYC).", "Our DFT code, r²SCAN DFPT Γ-point phonons, permittivity and Born charges with their ground state (42 atoms, 20 k-points, further k-points of its own for the field's response): 2.8 min on 16 vCPUs (AMD EPYC).", "pydefect, finite-size charge corrections, 12 runs: 2 to 3 s each on 4 vCPUs (AMD EPYC), summing to 28 s.", "Its runs, timed or not, include those on the perfect crystal, and any on an element, but not those behind its hull of competing phases."]}}